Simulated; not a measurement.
{"formula": "Y3Cu2Ga9", "space_group": "Immm", "property": "relaxed structure and formation energy", "method": {"name": "r²SCAN", "program": "dft", "known_error": "On alloys and other crystals with few anions or none in our tests, it missed measured formation enthalpies by 0.05 eV per atom and volumes by 1.5% on average. Its competing phases and elements may have used any of our builds. Put on one zero, their energies agreed within 0.13 meV per atom in nine of ten, but about one magnetic run in fifty ended in another state."}, "notes": ["A learned potential took the relaxation's first steps, and DFT finished it. No distortion of lower symmetry was looked for, except any that an order of spins or orbitals brings, so the crystal may be unstable against one.", "The hull is built from a list of measured and predicted phases of these elements, in the same method. Most of those were relaxed by a learned potential and then loosely by DFT, which in a few left the potential's cell as it was.", "In our tests the cohesive energies of 22 transition metals missed by 0.4 eV per atom on average, and a compound carries its elements' errors in proportion.", "The states at the Fermi level are averaged over about 0.1 eV.", "A label such as Y1 counts that element's sites, in the structure's order.", "The formation energy is relative to hcp Y (ferromagnetic in r²SCAN, unlike the real metal; the moments lower that metal by about 40 meV per Y atom), fcc Cu and α-Ga.", "Our list of phases has no other structure of this formula, so none was compared."], "values": {"formation_energy_eV_per_atom": -0.537, "energy_above_hull_meV_per_atom": 18, "cohesive_energy_eV_per_atom": 3.8, "band_gap_eV": 0.0, "states_at_fermi_level_per_eV_per_atom": 0.37, "unenhanced_sommerfeld_coefficient_mJ_per_K2_per_mol_of_atoms": 0.88, "density_g_per_cm3": 6.81, "volume_Å3_per_atom": 17.79, "magnetic_order": "none", "dimensions_of_bonding": 3, "is_polar": false, "nearest_neighbours_Å": {"Cu–Ga": 2.47, "Ga–Ga": 2.53, "Y–Ga": 3.01}, "neighbours": {"Y1": "12 Ga (8 at 3.13 and 4 at 3.17 Å) and 4 Cu at 3.44 Å", "Y2": "14 Ga (10 at 3.01 to 3.09 and 4 at 3.58 to 3.68 Å) and 2 Cu at 3.10 Å", "Cu": "8 Ga (2 at 2.47, 4 at 2.61 and 2 at 3.02 Å) and 4 Y (2 at 3.10 and 2 at 3.44 Å)", "Ga1": "4 Ga at 2.71 Å, 4 Y at 3.01 Å and 4 Cu at 3.02 Å [distorted cuboctahedron]", "Ga2": "4 Ga (2 at 2.58, 1 at 2.68 and 1 at 2.71 Å), 2 Cu at 2.61 Å and 4 Y (2 at 3.08, 1 at 3.17 and 1 at 3.58 Å) [1 more Ga at 3.16 Å]", "Ga3": "1 Cu at 2.47 Å, 4 Ga (1 at 2.53, 2 at 2.58 and 1 at 2.68 Å) and 4 Y (2 at 3.09 and 2 at 3.13 Å)"}, "shortest_distances_of_other_pairs_Å": {"Y–Y": 3.88}, "lowest_mixture_of_other_formulas": [{"formula": "YCuGa3", "space_group": "I4mm", "share_of_atoms": 0.714, "formation_energy_eV_per_atom": -0.542, "structure_is_by_analogy": true}, {"formula": "Y3Ga8", "space_group": "C2/m", "share_of_atoms": 0.236, "formation_energy_eV_per_atom": -0.64, "structure_is_by_analogy": true}, {"formula": "YGa6", "space_group": "P4/nbm", "share_of_atoms": 0.05, "formation_energy_eV_per_atom": -0.345, "structure_is_from": "the Materials Project"}], "energy_above_that_mixture_meV_per_atom": 18}, "structure": {"cell": {"a": 4.148, "b": 9.889, "c": 12.143}, "sites": [["Y", "2a", 0, 0, 0], ["Y", "4i", 0, 0, 0.3199], ["Cu", "4h", 0, 0.2221, 0.5], ["Ga", "2d", 0.5, 0, 0.5], ["Ga", "8l", 0, 0.2776, 0.1301], ["Ga", "8l", 0, 0.3719, 0.3374]], "relaxed_in": "r²SCAN", "before_relaxation": {"source": "a calculated one from the Materials Project", "space_group": "Immm", "cell": {"a": 4.159, "b": 9.867, "c": 12.124}, "sites": [["Y", "2a", 0, 0, 0], ["Y", "4i", 0, 0, 0.3193], ["Cu", "4h", 0, 0.2196, 0.5], ["Ga", "2d", 0.5, 0, 0.5], ["Ga", "8l", 0, 0.2779, 0.1305], ["Ga", "8l", 0, 0.3717, 0.3381]]}}, "notes_on_the_results": {"notes": ["No lower state came from starting with parallel or opposed spins."]}, "run_times": {"relaxation_and_ground_state": ["The learned potential PET-MAD, first guess at the structure, which DFT may not use (14 atoms): 19 s on 4 vCPUs (AMD EPYC).", "r²SCAN single point, 12 runs: from 12 s (14 atoms, 180 k-points, light settings) to 45 s (28 atoms, 72 k-points, spin-polarised, light settings) on 4 vCPUs, summing to 5.5 min.", "r²SCAN single point (28 atoms, 72 k-points, spin-polarised, light settings): 4 s on one H100 GPU.", "r²SCAN single point (28 atoms, 90 k-points, spin-polarised, light settings): 25 s on 16 vCPUs (AMD EPYC).", "r²SCAN relaxation (14 atoms, 160 k-points, 6 steps): 36 s on 4 vCPUs (Intel Xeon 6975P-C).", "r²SCAN relaxation (14 atoms, 375 k-points, 5 steps): 20 s on 16 vCPUs (AMD EPYC).", "r²SCAN single point with band energies (14 atoms, 192 k-points, bands at 166 k-points): 41 s on 4 vCPUs (AMD EPYC 9R45).", "Together these used 40 vCPU-minutes and 4 s of an H100."]}}